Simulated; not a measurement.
{"formula": "FeNi3", "space_group": "Pm-3m", "property": "Raman spectrum", "method": {"name": "harmonic modes at Γ, from force constants by displacements in r²SCAN", "program": "The DFT code, with our own scripts for the modes and their symmetries", "known_error": "In our tests on 8 metals, half of 23 measured Raman lines were met within 2.1%, but three were 13 to 15% off."}, "notes": ["Scattering by magnons is left out.", "The k-points can move a metal's low modes far: in our tests a denser mesh raised one by half in one metal, and made a large imaginary one real in another.", "The remaining notes are on the crystal's structure and ground state.", "r²SCAN can give a metal moments that are too large, or that the real one lacks, and can choose the wrong order."], "structure": {"cell": {"a": 3.514}, "sites": [["Fe", "1a", 0, 0, 0], ["Ni", "3c", 0, 0.5, 0.5]], "relaxed_in": "r²SCAN", "starting_structure": "a measured one from the Crystallography Open Database"}, "values": {"lines_allowed_by_symmetry": 0, "strongest_line_cm-1": null, "strongest_line_percent_of_area": null, "strongest_line_efficiency_1e-9_per_cm_per_sr": 0, "total_efficiency_1e-9_per_cm_per_sr": 0, "lines": [], "optical_modes_by_where_symmetry_allows_them": {"infrared": "2T1u", "neither Raman nor infrared": "T2u"}}, "ground_state": {"method": "r²SCAN", "program": "dft", "energy_above_hull_meV_per_atom": 0, "magnetic_order": "ferromagnetic"}, "notes_on_the_results": {"notes": ["There is no first-order Raman line. Weaker scattering by pairs of phonons isn't calculated.", "A separate calculation of its harmonic spectrum, by frozen waves, found no imaginary mode at its own wavevectors."]}, "run_times": {"this_property": ["r²SCAN finite-difference Γ-point phonons with their ground state (4 atoms, 4,394 k-points, spin-polarised): 1.9 min on 16 vCPUs (Intel Xeon)."]}}